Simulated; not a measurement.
{"formula": "Ba2Au6GaAl", "space_group": "C2/m", "property": "optical response and colour of a metal", "method": {"name": "r²SCAN", "program": "dft", "known_error": "In our tests on 21 metals, its reflectance near 633 nm missed the measured one by 4 percentage points in the median, but by 19 to 28 in copper, TiN and AuAl₂, and in an earlier test by 38 in VN."}, "notes": ["The spectrum is that of independent particles, without local fields or spin–orbit coupling. The free electrons' damping isn't calculated, but taken as 0.1 eV. The transitions between bands are smeared by 0.1 eV, and their lifetimes, which would smooth peaks and dips, are left out.", "A reflectance is a flat surface's at normal incidence, and the colour is that of its mirror reflection in daylight. They and ε are means over polarisations. The film is free-standing and has that mean ε, and the sunlight is AM1.5G. The sphere is far smaller than the wavelength, and a value for a range is a mean over photon energy.", "r²SCAN puts the filled d bands of Au too high, so any transitions from them begin too low, in a true metal by some tenths of an eV.", "The lowest plasmon is taken as the first energy at which ε₁ rises through zero with an ε₂ under 2, or under 5 if that zero is sharp. The strongest peak of energy loss can lie far higher. Over 8 eV ε₁ often grazes zero, so the plasmon can be many eV wide, and another zero could have counted. Its energy hasn't been tested against measurement."], "structure": {"cell": {"a": 12.336, "b": 6.618, "c": 7.608, "beta": 127.53}, "sites": [["Ba", "4i", 0.253, 0, 0.8249], ["Au", "4i", 0.2511, 0, 0.3374], ["Au", "8j", 0.045, 0.2463, 0.3], ["Ga", "2a", 0, 0, 0], ["Al", "2d", 0, 0.5, 0.5]], "relaxed_in": "r²SCAN", "starting_structure": "a calculated one from the Alexandria database"}, "values": {"unscreened_plasma_energy_of_free_electrons_eV": 3.84, "least_unscreened_plasma_energy_over_polarisations_eV": 3.59, "polarisation_of_plasmon_and_onset": "in the direction in which the crystal conducts best", "lowest_plasmon_eV": 19.65, "interband_onset_eV": null, "reflectance_percent": {"450 nm": 55, "550 nm": 54, "633 nm": 59, "650 nm": 60}, "permittivity_at_633_nm": {"ε1": -6.5, "ε2": 14}, "interband_ε2": {"0.5 eV": 62, "0.75 eV": 52, "1 eV": 35, "1.25 eV": 25, "1.5 eV": 18, "2 eV": 14, "3 eV": 7.0, "5 eV": 4.7}, "plasmonic_quality_−ε1/ε2_at_633_nm": 0.46, "colour_CIELAB": {"L*": 79, "a*": 5, "b*": 1, "C*": 5}, "sunlight_absorbed_by_an_opaque_piece_percent": 38, "daylight_through_a_10_nm_film_percent": 34, "width_of_hyperbolic_range_eV": 0.0, "absorption_of_a_small_sphere_in_water_um2_per_um3": {"400 to 700 nm": 25, "700 to 1350 nm": 5.9}, "mean_interband_ε2_from_800_to_2500_nm": 36}, "ground_state": {"method": "r²SCAN", "program": "dft", "energy_above_hull_meV_per_atom": 47, "magnetic_order": "none"}, "notes_on_the_results": {"notes": ["The free electrons' plasma energy is 3.84 eV (4.1 along b, 3.9 at 3° from c and 3.6 nearly perpendicular to the bc plane). The plasmon is given for light polarised in the direction in which the crystal conducts best. That polarisation's ε₁ first rises through zero at 7.90 eV, but with an ε₂ of 2.2 that is too damped to count as a plasmon. With such a loss a zero counts only if its width is under a fifth of its energy, and this one's width is 5.46 eV. The lowest zero that is sharp, or has little loss, is the plasmon at 19.65 eV.", "For light polarised in the direction in which the crystal conducts best, the ε₂ of the transitions between bands is already over 1 at 0.3 eV, the lowest energy that is looked at, so no onset is given. A clear window, in which it stays under 1 just above the plasmon, is looked for only where the plasmon lies under 5 eV.", "At 633 nm, depending on the polarisation, the reflectance runs from 56 to 63%, a contrast of 6 points by the unrounded values.", "The absorption of a small sphere of it in water has no strong, clear peak between 0.5 and 5 eV, but rises to 85 μm² per μm³ by 5 eV. The sphere's plasmon needs ε₁ near −3.5 and a small ε₂.", "From 6.06 eV to 7.30 eV, ε₁ is negative for one polarisation and positive for another, and that is the widest of several such stretches. But to count as hyperbolic it has to be larger in size than ε₂ in both, and no such range is 0.05 eV wide. Within that stretch it comes nearest at 6.32 eV, where ε is −0.71 + 3.3i along b and 0.20 + 3.5i at 23° from c."]}, "run_times": {"this_property": ["r²SCAN single point with independent-particle optics (10 atoms, 288 k-points, 144-point k-mesh for the optics, 157 bands, k·p interpolation between the k-points): 47 s on 16 vCPUs (AMD EPYC)."]}}